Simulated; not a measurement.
{"material": "amorphous Al₅₆Si₃₄Y₁₀ oxide", "nominal_atomic_percent": {"Al": 20.97, "O": 62.55, "Si": 12.73, "Y": 3.75}, "how_its_cells_were_made": "The learned potential PET-MAD-S 1.6 cooled 6 melts of about 102 atoms (starting temperature 3800 to 4200 K) at 83 to 92 K/ps, with its pressure corrected to DFT's, to 45% of their starting temperature, and then to 300 K in a few ps. VASP, in r²SCAN+rVV10 without spin, then relaxed each glass's atoms and volume at 0 K. Springs kept the hot anions from pairing. So fast a quench leaves more disorder than a real glass has, and the composition may really crystallise or unmix.", "cell": "Number 5 of 6. One cell's values scatter about the glass's.", "atoms_in_the_cell": {"Al": 22, "O": 65, "Si": 13, "Y": 4}, "structure": {"method": "A learned potential's quench, last relaxed in r²SCAN+rVV10 by our DFT code.", "cubic_cell_side_angstrom": 10.964, "positions_angstrom": {"Al": [[3.67, 4.06, 4.54], [5.55, 4.53, 7.59], [8.88, 3.61, 8.91], [8.78, 10.16, 2.04], [1.84, 7.08, 0.55], [2.58, 9.86, 1.62], [10.77, 6.91, 4.98], [4.07, 6.38, 5.7], [3.92, 8.78, 9.86], [6.19, 10.26, 8.36], [3.12, 1.67, 3.16], [10.54, 3.11, 2.59], [2.18, 4.33, 1.52], [9.97, 1.06, 6.87], [2.58, 7.11, 3.18], [8.39, 7.52, 3.84], [0.15, 8.86, 2.6], [1.96, 9.55, 7.51], [1.05, 2.28, 5.35], [9.89, 8.7, 7.42], [8.65, 0.35, 9.17], [3.07, 0.27, 9.55]], "O": [[9.36, 6.1, 4.25], [7.41, 9.81, 9.64], [2.02, 9.63, 5.77], [7.71, 7.42, 10.92], [7.14, 0.81, 8.2], [5.94, 1.0, 6.01], [4.64, 10.45, 9.06], [9.4, 8.69, 2.96], [7.29, 6.97, 2.53], [10.24, 4.04, 10.01], [0.58, 8.49, 8.0], [9.54, 10.47, 7.78], [8.87, 3.37, 3.03], [2.58, 6.23, 6.62], [10.79, 1.7, 1.73], [0.35, 4.33, 1.49], [10.4, 10.15, 1.32], [8.86, 7.46, 8.18], [3.43, 5.86, 4.14], [2.76, 3.42, 2.88], [3.22, 2.02, 9.5], [5.37, 8.58, 10.89], [9.09, 0.63, 10.83], [3.1, 0.51, 1.96], [0.1, 3.19, 4.23], [8.82, 4.84, 7.54], [6.8, 2.37, 3.96], [1.95, 0.2, 8.18], [5.36, 0.04, 3.62], [2.29, 3.68, 5.67], [6.65, 3.24, 7.22], [8.4, 0.66, 2.85], [1.4, 4.58, 8.12], [2.16, 1.13, 4.57], [6.51, 9.15, 7.1], [0.52, 6.28, 10.67], [2.56, 4.02, 10.83], [9.48, 1.94, 8.56], [1.33, 8.51, 1.34], [3.19, 8.5, 8.22], [3.06, 7.26, 10.36], [2.41, 6.03, 1.8], [4.8, 4.79, 5.94], [7.26, 9.6, 1.35], [9.99, 8.26, 5.73], [1.15, 10.11, 3.31], [0.26, 5.44, 5.87], [7.14, 2.45, 1.31], [0.78, 0.89, 10.45], [0.91, 7.45, 3.71], [6.64, 5.07, 0.9], [8.54, 1.85, 6.1], [9.2, 5.65, 0.99], [0.01, 0.46, 5.46], [5.01, 7.78, 5.4], [7.19, 8.71, 4.49], [3.52, 8.55, 2.64], [6.49, 5.88, 8.21], [7.48, 3.54, 9.89], [0.2, 2.48, 6.86], [2.93, 9.97, 10.81], [4.36, 2.38, 4.31], [5.06, 3.18, 0.06], [7.44, 6.79, 6.08], [4.27, 4.3, 8.73]], "Si": [[6.62, 3.57, 0.26], [10.58, 0.64, 0.54], [7.09, 1.77, 6.86], [5.65, 1.35, 4.46], [6.52, 8.15, 5.88], [10.5, 5.1, 0.24], [3.84, 3.43, 10.0], [1.62, 4.88, 6.57], [1.3, 10.66, 4.81], [7.83, 2.14, 2.73], [7.93, 6.28, 7.61], [7.69, 6.28, 1.11], [6.95, 8.85, 10.88]], "Y": [[9.34, 4.1, 5.3], [5.63, 9.03, 2.88], [1.8, 6.8, 8.67], [0.96, 2.46, 8.99]]}}, "density": {"method": "The volume that VASP's r²SCAN+rVV10 gave after the learned potential's quench.", "known_error": "It was 4% from the measured density (root mean square) in 45 oxide glasses and dense films.", "g_per_cm3": 2.97}, "thermal_conductivity": {"method": "Calculated by the harmonic theory of Allen and Feldman, in r²SCAN+rVV10 without spin, by our plane-wave PAW DFT code. That relaxed the cell's atoms again at its volume, to 0.003 eV/Å, and found its force constants by perturbation theory, at 500 eV and Γ. They were interpolated to 4×4×4 wavevectors, with the long-ranged forces of the Born charges. A mode's diffusivity sums its couplings to the others by the heat flux, and we gave that sum's delta function a Gaussian's standard deviation of 1.4 meV, which is four spacings of the lower half of the modes. The modes have Bose–Einstein statistics, and the structure is frozen at every temperature. Anharmonicity, the long free paths of sound waves, any electrons' heat and a film's interfaces are left out.", "known_error": "It usually reads low, and it failed its check on films. For about 55 bulk oxide glasses at room temperature, it gave a median 0.8 of the measured value, and 0.65 to 1.1 for eight in ten. About a quarter of those were measured as diffusivities, which we multiplied by our own heat capacities. For 19 oxide and nitride films the median was 0.8 too, but that range was 0.5 to 1.6, and it predicted the changes between one laboratory's films no better than assuming none. In–Zn and In–Ga–Zn oxides read 0.45 to 0.75, and no oxide of Hf or Zr could be checked. Other temperatures are nearly unchecked, and the cold values can be much lower still, as Si₃N₄'s was at 100 K.", "cautions": ["Some of these results are doubtful; see the notes after them."], "at_300_k_w_per_m_k": 1.09, "along_x_y_and_z_at_300_k_w_per_m_k": [1.07, 1.11, 1.08], "by_temperature_w_per_m_k": {"100 K": 0.505, "150 K": 0.727, "200 K": 0.887, "250 K": 1.0, "300 K": 1.09, "400 K": 1.2, "500 K": 1.26, "600 K": 1.31}, "notes_on_the_results": {"cautions": ["In this cell, some interpolated modes away from Γ are imaginary, and are left out."]}}, "dielectric_response": {"method": "Perturbation theory in r²SCAN+rVV10 by our DFT code, on a shifted 2×2×2 mesh, with the ions' part from the harmonic modes at Γ. One soft mode can dominate that part in a cell.", "known_error": "These weren't themselves checked against measurements. In 356 oxide cells both constants were a median 2% above those of a method in VASP, whose static constant erred by about 25% against measured oxides. That one was 1.6 to 1.8 times too high for five of nine films with much La or Zr, and only 0.4 to 0.6 of the four highest measured constants, those of Nb₂O₅, SrTa₂O₆, LaLuO₃ and a bismuth borate.", "electronic_dielectric_constant": 2.62, "static_dielectric_constant": 8.5, "mean_born_charges_e": {"Al": 2.72, "O": -1.78, "Si": 3.18, "Y": 3.56}}, "run_times": ["r²SCAN+rVV10 relaxation, perturbation theory with a field and Allen–Feldman sums in our DFT code (104 atoms): 433 s on 16 vCPUs (AMD EPYC)."]}